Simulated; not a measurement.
{"formula": "PdAuBi2", "space_group": "P-3m1", "property": "surface energy and work function", "of": {"face": "(0 0 0 1)", "terminations": ["Bi, with Pd at 1.27 Å beneath it as cut", "Au, with Bi at 1.55 Å beneath it as cut"]}, "method": {"name": "r²SCAN on a slab", "program": "dft", "known_error": "In our r²SCAN tests, work functions were 0.2 eV too low on average and up to 0.7 (37 faces of 16 crystals), and five elements' mean surface energies within 21% of measurement; compounds' are untested."}, "notes": ["The surface stress is rough: in our test on one face of a metal, it went from 0.8 to 1.9 N/m with the mesh and the thickness.", "The cut breaks 17.5 Au–Bi (3.00 Å) and 5.8 Pd–Au (2.82 Å) bonds per nm², for the two new faces together.", "The slab's two sides differ, so its energy and stress are their means, and any pair of numbers is in the order of the terminations.", "The slab is bare and stoichiometric. A learned potential (PET-OMat) chose its cut and starting positions, from which r²SCAN relaxed it, with its middle held. A reconstruction may have been missed, and no other thickness was tried.", "The values leave out spin–orbit coupling."], "values": {"mean_surface_energy_J_per_m2": 0.82, "work_function_eV": [4.23, 4.46], "mean_tensile_surface_stress_averaged_over_directions_N_per_m": 0.9, "outer_atoms_move_out_from_slab_middle_A": [{"Bi": -0.07}, {"Au": -0.13}]}, "structure": {"cell": {"a": 4.452, "c": 5.634}, "sites": [["Pd", "1a", 0, 0, 0], ["Au", "1b", 0, 0, 0.5], ["Bi", "2d", "1/3", "2/3", 0.225]], "relaxed_in": "r²SCAN", "starting_structure": "a calculated one from the Open Quantum Materials Database", "slab": {"atoms": 12, "thickness_A": 16.9, "surface_cell": {"a": 4.45, "b": 4.45, "gamma": 120.0}}}, "ground_state": {"method": "r²SCAN", "program": "dft", "energy_above_hull_meV_per_atom": 0, "magnetic_order": "none"}, "notes_on_the_results": {"notes": ["Another cut of this face gives 0.8 J/m²."]}, "run_times": {"this_property": ["The learned potential PET-OMat, first guess at the structure, which DFT may not use (4 atoms): 9 s on 4 vCPUs (AMD EPYC).", "The learned potential PET-OMat, screening and relaxations of candidate slabs, 3 runs (at most 112 atoms): from 20 s (1 face) to 2.7 min (12 faces) on 16 vCPUs, summing to 3.6 min.", "r²SCAN relaxation in a fixed cell, 5 runs (cell with vacuum): from 19 s (12 atoms, 81 k-points, 6 steps) to 2.5 min (40 atoms, 30 k-points, 6 steps) on 16 vCPUs, summing to 5.3 min.", "r²SCAN single point, 6 runs: from 22 s (8 atoms, 1,248 k-points) to 2.1 min (40 atoms, 56 k-points, cell with vacuum) on 16 vCPUs (AMD EPYC), summing to 5.4 min.", "r²SCAN single point, 4 runs: from 14 s (4 atoms, 2,028 k-points) to 59 s (4 atoms, 2,210 k-points) on 4 vCPUs (AMD EPYC), summing to 2.6 min.", "Together these used 4.0 vCPU-hours.", "These runs were for 5 cuts of its faces together."]}}